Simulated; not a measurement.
{"formula": "(CH3NH3)2NaRuCl6", "space_group": "C2/m", "property": "refractive index and optical absorption", "method": {"name": "r²SCAN+rVV10 by independent particles, moved to HSE06's gap, without excitons, local fields, phonons or spin–orbit coupling", "program": "dft", "known_error": "We have no test on magnets, and in our tests on 54 other crystals with direct gaps over 1.2 eV, it missed the refractive index measured below the gap by 3% on average."}, "notes": ["The onsets share the error of HSE06's gap. In our one test on a magnet of a 4d or 5d metal HSE06's gap was about 2 eV wider than the measured one, and in 44 magnetic insulators of 3d metals it missed by 0.7 eV on average.", "Coordinates of k are in the reciprocal axes of the conventional cell.", "The remaining notes are on the crystal's structure and ground state.", "Without a U, the gap in r²SCAN+rVV10 of a compound with moments on an open d shell can be several times too narrow.", "r²SCAN+rVV10 can choose the wrong magnetic order, or give one to a crystal that really has none."], "caution": "Some of these results are doubtful; see the notes after them.", "structure": {"cell": {"a": 12.608, "b": 7.062, "c": 6.761, "beta": 90.87}, "sites": [["Na", "2a", 0, 0, 0], ["Ru", "2c", 0, 0, 0.5], ["C", "4i", 0.3193, 0, 0.8707], ["N", "4i", 0.3385, 0, 0.6534], ["H", "4i", 0.2346, 0, 0.895], ["H", "4i", 0.2695, 0, 0.5699], ["H", "8j", 0.1192, 0.3836, 0.3898], ["H", "8j", 0.1451, 0.3741, 0.0645], ["Cl", "4i", 0.1558, 0, 0.3012], ["Cl", "8j", 0.0719, 0.238, 0.7102]], "relaxed_in": "r²SCAN+rVV10", "starting_structure": "a calculated one from the Open Quantum Materials Database"}, "values": {"refractive_index_at_long_wavelengths": 1.75, "electronic_permittivity": 3.06, "refractive_index_at_589_nm": 1.81, "refractive_index_at_589_nm_by_polarisation": {"at 44° from a": 1.78, "at 44° from c": 1.81, "along b": 1.84}, "birefringence_at_long_wavelengths": 0.04, "birefringence_at_589_nm": 0.057, "abbe_number": null, "onset_of_direct_absorption_at_1_per_μm_eV": 2.24, "onset_above_band_gap_eV": 0.12, "onset_of_direct_absorption_at_10_per_μm_eV": 4.69, "direct_absorption_at_589_nm_per_μm": 0, "efficiency_of_an_ideal_solar_cell_0.5_μm_thick_by_direct_absorption_percent": 6.1}, "ground_state": {"method": "r²SCAN+rVV10", "program": "dft", "energy_above_hull_meV_per_atom": 44, "magnetic_order": "ferromagnetic", "kind_of_order_is_decided_in_this_method": false}, "notes_on_the_results": {"notes": ["Every transition is moved up by 1.53 eV, which makes the least direct gap 2.16 eV, as in HSE06. The band gap in HSE06 is 2.11 eV, and without phonons nothing is absorbed between the two.", "The transition across r²SCAN+rVV10's least direct gap, at the zone-boundary point k = (1, 0, 0), is forbidden or nearly so: its Kane energy 2|p|²/m is under 0.01 eV. No transition at that point up to 3.0 eV higher has a mean Kane energy of 1 eV.", "Some polarisation reaches 1 per μm at 2.20 eV, but from 2.52 to 4.15 eV none does, and only at 4.21 eV do they all. The first polarisation lies along b and the last at 38° from c, 90° apart. In between, the strongest absorption falls back to 0.00 per μm, at 2.68 eV.", "Up to 9 eV, the mean ε₂, smoothed by 0.1 eV, has peaks of 0.25 at 2.4 eV, 0.95 at 4.8 eV, 3.8 at 6.2 eV and 4.0 at 7.5 eV.", "The mean index doesn't rise from 656 nm to 486, where it is 1.79 and 1.75, so it has no Abbe number.", "Sunlight (AM1.5G) offers 12.3 mA/cm² above the band gap of 2.11 eV, of which a film 500 nm thick on a mirror, with no reflection at its front, absorbs 3.7. With only the radiative loss of a perfect absorber with that gap, a film's efficiency would be 6.1%. That is as uncertain as the absorption near the edge.", "The shift exceeds the gap that it corrects, so the strength of the absorption near the edge is uncertain. Where that absorption is strong, the index is uncertain too, even at long wavelengths. In a magnet one shift for all transitions is crude, and those within an ion's own shell, which colour many such crystals, are missing. Local fields would lower the index and the absorption most for light polarised perpendicular to its chains.", "A weaker band lies below the main absorption, and the onset at 1 per μm may be either's.", "The remaining notes are on the crystal's structure and ground state.", "The crystal's relaxation began in space group P-3m1 with 24 atoms in the primitive cell, and didn't keep that symmetry.", "The magnetic order is undecided, since the lowest states are too close to rank with confidence.", "The ground state leaves out spin–orbit coupling, which is strong on Ru, and can change or remove the moments, and with them the order and any gap."]}, "run_times": {"this_property": ["HSE06 single point with band energies (24 atoms, 24 k-points, bands at 6 k-points, spin-polarised): 62 s on 16 vCPUs (Intel Xeon).", "r²SCAN+rVV10 single point with independent-particle optics (24 atoms, 135 k-points, 122 bands, k·p interpolation between the k-points, spin-polarised): 80 s on 16 vCPUs (Intel Xeon).", "r²SCAN+rVV10 single point with independent-particle optics (24 atoms, 135 k-points, 1 k-point for the optics, 36 empty bands, spin-polarised): 53 s on 16 vCPUs (Intel Xeon).", "Together these used 52 vCPU-minutes."]}}